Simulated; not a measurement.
{"reaction": "[Cd(SO₄)(H₂O)₅] ⇌ [Cd(SO₄)(OH)(H₂O)₃]⁻ + H₂O + H⁺", "what": "Loss of a proton from Cd(II) with 1 × sulfate, at a net charge of 0", "ligand": {"name": "sulfate", "as_a_neutral_molecule": "H₂SO₄", "SMILES_without_its_movable_protons,_and_with_its_donors_numbered": "[O-:1]S([O-:2])(=[O:3])=[O:4]"}, "about": "An equilibrium in water at 25 °C and infinite dilution, of the sort that decides what wet etches, cleans and polishes dissolve and keep in solution. A complex here has one central atom, and is given in its lowest form found, with whatever number of bound waters that has. Ions and ligands are crossed to fill series, so many of these species would really precipitate, polymerise or react further, or form too slowly to be seen, and none of that is considered.", "series": ["Loss of a proton from M(II) with 1 × sulfate, at a net charge of 0", "Loss of a proton from Cd(II) with 1 × L, at a net charge of 0", "Loss of a proton from Cd(II) with n × sulfate, at a net charge of +2 − 2n", "Loss of a proton from Cd(II) with 1 × sulfate, at a net charge of q"], "method": {"solvent": "There are two models of the water, both inside a continuum. The fuller one gives each solute 12 explicit outer waters, beyond any that are bound to its centre. The other has no outer waters. The continuum has no hydrogen bonds, and hydrates small or highly charged ions too weakly, so without outer waters a reaction that neutralises charge is often too favourable by many powers of ten.", "structures": "The learned potential OrbMol-v2, with a cheap continuum and corrections from DFT, searched the number of bound waters, the donors, the protons' places, the shape and the conformation. The lowest forms were then relaxed in B3LYP-D4 by PySCF, in C-PCM water with SMD's radii, with def2-SVP on H to F, def2-TZVP on heavier atoms (less the main groups' f functions), and diffuse functions on N, chalcogens and halogens. They were ranked by their free energy in ωB97M-V, the main method, less 8 kJ/mol for each bound water, which is our estimate of its gain from outer waters. The lowest was given outer waters, as were any close second and any likely form with one or two more bound waters, which may last only among outer ones. The lowest of those was then taken, by that method and the potential's vibrations, or by DFT's own where those were in doubt. It's used in every method. The model with no outer waters uses the form from which that cluster was begun, which needn't be its own lowest. Except under its clusters, a species is described below as it is with no outer waters.", "outer_waters": "The learned potential searched about 250 arrangements of the outer waters on that form, and B3LYP-D4 relaxed the whole of the likeliest cluster in which the solute keeps its protons and ligands. Its vibrations are from one-sided differences of DFT's forces, less the potential's estimate of their anharmonic error. A solute X has the chemical potential of X(H₂O)₁₂, less that of (H₂O)₁₂ at a twelfth of the liquid's concentration. One minimum so stands for the liquid's many arrangements. Bound waters may come off as it relaxes, which leaves more than 12 outer ones, and those further ones are subtracted at water's own chemical potential. The solute's conformation isn't searched again among the waters, so it may keep an inner hydrogen bond that they would really open. A free ligand, or an ion with only water's ligands, usually has the mean of two or three independent searches. Any CCSD(T) value with outer waters is ωB97M-V's, plus what CCSD(T) changes in the reaction without them, in which each proton is for this counted as H₃O⁺ less H₂O. There is none if a species has another form among the waters.", "free_energies": "All methods share the terms for nuclear motion: a rigid rotor with B3LYP-D4's unscaled harmonic vibrations, from differences of its forces, with Grimme's free-rotor entropy for modes under about 100 cm⁻¹. Small imaginary wavenumbers, which waters' nearly free turns often give, count as real. The terms include the spin's multiplicity and the symmetry number, which for a complex and its clusters is that of its donors on the nearest ideal polyhedron, halved if it's chiral and its ligand isn't. A linear complex has the whole molecule's, if that is larger. Other forms, conformers and orbital degeneracy aren't counted. Solutes are at 1 mol/L, and water is the pure liquid.", "energies": "Final energies are single points by PySCF, in the def2-TZVPD basis with density fitting, in SMD's continuum of water at 25 °C, with SMD18's radii for Br and I and at least 2 Å for each metal. Elements past Kr have def2's scalar-relativistic core potentials, and there is no other relativity, no spin–orbit coupling and no counterpoise correction. The second continuum is C-PCM, with 1.2 times the van der Waals radii (1.32 Å for H, and at least 2.4 Å for metals) and no surface tensions. The values in a vacuum are on the same structures. There most ions with two or more negative charges don't bind their last electrons, which only the basis holds in. CCSD(T) is a composite estimate of its basis limit in a vacuum, with ωB97M-V's solvation energy added: Hartree–Fock in quadruple zeta, MP2's correlation extrapolated from triple and quadruple zeta (both by PySCF), and Psi4's DLPNO-CCSD(T) less its local MP2 in triple zeta, with its normal cut-offs, but for a tight one on pairs and looser ones on triples. The bases are jun-cc-pV(n+d)Z for H, B to F and Al to Cl, cc-pwCVnZ for the d block, and aug-cc-pwCVnZ less its highest diffuse shell for the heavier p block, with core potentials from Cu on. The d block's outer cores and the heavier p block's d shells are correlated, and other cores are frozen. On 14 small reactions of ours, the local approximation was 0.014 eV (0.6% of their mean size) from canonical CCSD(T) on average, and at most 0.04 eV (3%), and bound every complex a little too weakly.", "water": "With outer waters, a water molecule's chemical potential is the step from (H₂O)₁₂ to (H₂O)₁₃, by the means of about 16 searches of each. Without them, it's that of one molecule in the continuum, at 55.34 mol/L.", "protons": "With outer waters, the proton's chemical potential is calculated, as the step from (H₂O)₁₂ to H⁺(H₂O)₁₂. Without them it isn't calculated: its hydration free energy is −1112.5 kJ/mol, which Tissandier and colleagues derived from measurements (as given by Kelly, Cramer and Truhlar, J. Phys. Chem. B 111, 408).", "properties": "Charges, spins and Wiberg's bond orders are of ωB97M-V's orbitals in SMD, in intrinsic atomic orbitals that are built on the free atoms' Hartree–Fock orbitals. The frontier levels are that calculation's too, where the lowest empty one is often a diffuse state, and the dipole is about the centre of mass.", "tests": "Of 464 species that were searched again with twice the starts, 13 came out over 14 kJ/mol lower with outer waters, which is 2.5 powers of ten in a constant, and 13 as much higher. The largest fall was 25 kJ/mol. Of 925 searches of outer waters on ions that had several, 1 ended over 25 kJ/mol above their middle one, or the lower of two. Such a stray is left out, but wouldn't be noticed in a complex with a ligand, which nearly always has only one. In 189 reactions with no outer waters, ωB97M-V/def2-QZVPPD was 2.9 kJ/mol from the main method on average (4.2% of their free energies' mean size). In 189 reactions with no outer waters, ωB97M-V by Psi4 was 0.9 kJ/mol from the main method on average (1.3% of their free energies' mean size).", "runs": "The runs below include those on rival forms, whose warnings needn't apply to the forms that are used."}, "results": [{"model": "with 12 outer waters", "equation": "[Cd(SO₄)(H₂O)₅] ⇌ [Cd(SO₄)(OH)(H₂O)₃]⁻ + H₂O + H⁺", "known_error": "Against 183 pKa values of complexes and oxoacids that were measured, or follow from measured constants, ωB97M-V's values with 12 outer waters were 1.6 powers of ten off on average (26% of their mean size), with a mean error of −0.3. The other methods' average misses were: PBE0-D3(BJ) 2.2, r²SCAN-D4 2.6, CCSD(T) 2.1 (on 81). Between like-charged cases that differ only in the ion or the ligand, the 1548 changes were off by 55% of their measured mean size, and 90% of the 1221 of a power of ten or more had the right sign. Within one oxidation state, the 563 changes were off by 80% of their measured mean size, and 85% of the 362 of a power of ten or more had the right sign. The check of ωB97M-V, whose marks were 2 powers of ten, 50% and 85%, was missed. For the 50 with this case's charges, the mean error was −1.0, with a standard deviation of 2.2. For the 7 with this ion, the mean error was −0.4, with a standard deviation of 1.8. Too few have this ligand to give an error for those.", "scatter": "Independent searches of one solute's outer waters scatter by about 6 kJ/mol, which here is a standard deviation of about 1.4 in the value.", "pKa": {"ωB97M-V": 12.3, "PBE0-D3(BJ)": 10.1, "r²SCAN-D4": 9.9, "CCSD(T)": 11.7}, "agreement": "The 4 methods agree in sign, and span 2.4, or 20% of ωB97M-V's value. They share the structures and the model of the water, whose errors aren't in that spread."}, {"model": "with no outer waters", "equation": "[Cd(SO₄)(H₂O)₅] ⇌ [Cd(SO₄)(OH)(H₂O)₃]⁻ + H₂O + H⁺", "known_error": "Against 184 pKa values of complexes and oxoacids that were measured, or follow from measured constants, ωB97M-V's values with no outer waters were 3.7 powers of ten off on average (61% of their mean size), with a mean error of −1.6. The other methods' average misses were: PBE0-D3(BJ) 3.7, r²SCAN-D4 3.6, LC-ωPBE-D3(BJ) 3.8, CCSD(T) 4.3 (on 98). Between like-charged cases that differ only in the ion or the ligand, the 1583 changes were off by 91% of their measured mean size, and 87% of the 1256 of a power of ten or more had the right sign. Within one oxidation state, the 564 changes were off by 118% of their measured mean size, and 85% of the 363 of a power of ten or more had the right sign. The check of ωB97M-V, whose marks were 2 powers of ten, 50% and 85%, was missed. For the 51 with this case's charges, the mean error was −1.4, with a standard deviation of 3.9. For the 7 with this ion, the mean error was +0.0, with a standard deviation of 1.5. Too few have this ligand to give an error for those.", "pKa": {"ωB97M-V": 10.4, "PBE0-D3(BJ)": 12.4, "r²SCAN-D4": 12.0, "LC-ωPBE-D3(BJ)": 12.5, "CCSD(T)": 11.5}, "agreement": "The 5 methods agree in sign, and span 2.1, or 20% of ωB97M-V's value. They share the structures and the model of the water, whose errors aren't in that spread.", "in_another_continuum": {"ωB97M-V in C-PCM": 10.8}}], "free_energy's_parts_kJ_per_mol": {"ωB97M-V energy in a vacuum": 1378.1, "ωB97M-V SMD solvation": -125.2, "the protons' cited hydration": -1112.5, "B3LYP-D4 nuclear motion, with spin and symmetry": -81.0, "total with no outer waters": 59.4, "ωB97M-V change to the model with outer waters": 10.8, "total with 12 outer waters": 70.1}, "species": [{"species": "[Cd(SO₄)(H₂O)₅]", "spin": "singlet", "coordination_number": 6, "shape": "octahedral", "opposite_each_other": ["H₂O and H₂O", "H₂O and H₂O", "H₂O and sulfuryl O of SO₄"], "bonds_to_the_centre": [{"donor": "sulfuryl O of SO₄", "B3LYP-D4_lengths_Å": [2.282], "ωB97M-V_bond_orders": [0.13]}, {"donor": "H₂O", "B3LYP-D4_lengths_Å": [2.343, 2.344, 2.344, 2.351, 2.353], "ωB97M-V_bond_orders": [0.1, 0.11, 0.1, 0.1, 0.11]}], "ωB97M-V_charges_e": {"Cd": 1.59, "SO₄": -1.73, "H₂O, on average": 0.03}, "most_positive_proton": {"on": "O", "ωB97M-V_charge_e": 0.433, "B3LYP-D4_bond_length_Å": 0.971}, "ωB97M-V_levels_eV": {"highest filled": -9.841, "lowest empty": 0.38}, "ωB97M-V_dipole_D": 26.02, "ωB97M-V_SMD_solvation_energy_kJ_per_mol": -339.1, "CCSD_T1_diagnostic": 0.0129, "B3LYP-D4_zero_point_energy_kJ_per_mol": 362.6, "symmetry_number": 4, "searched": {"relaxations by the learned potential": 660, "constitutions ranked by DFT": 65, "forms that DFT began to relax": 9}, "other_forms": [{"form": "[Cd(SO₄)(H₂O)₄]", "spin": "singlet", "shape": "trigonal bipyramidal", "donors": {"sulfuryl O of SO₄": 1, "H₂O": 4}, "free_energy_above_it_with_no_outer_waters_kJ_per_mol": {"ωB97M-V": 14.3, "PBE0-D3(BJ)": 11.4, "r²SCAN-D4": 17.4, "LC-ωPBE-D3(BJ)": 10.1}}], "B3LYP-D4_harmonic_wavenumbers_cm⁻¹": "21 37 41 54 65 67 73 76 80 84 92 99 109 166 195 217 228 253 273 276 297 377 393 408 413 415 440 442 496 512 516 524 551 577 591 598 890 913 937 987 1038 1124 1574 1575 1578 1588 1592 3208 3224 3748 3749 3752 3801 3803 3824 3825 3829", "B3LYP-D4_atoms_Å": "Cd 0.000 0.000 0.000; O 0.272 2.196 -0.557; S 0.252 2.656 -1.998; O 0.479 4.105 -2.045; O 1.323 1.924 -2.733; O -1.075 2.304 -2.579; O 1.540 -0.528 -1.698; O -0.153 -2.290 0.476; O -1.499 0.377 1.762; O -1.781 -0.048 -1.523; O 1.683 0.188 1.631; H 2.426 -0.676 -1.331; H 1.586 0.348 -2.172; H -0.938 -2.490 1.011; H -0.249 -2.830 -0.326; H -1.193 1.083 2.355; H -2.361 0.682 1.433; H -1.677 -0.763 -2.170; H -1.630 0.799 -2.027; H 2.491 0.585 1.267; H 1.959 -0.676 1.977", "forms_compared_with_outer_waters": {"about": "Each is from its own search, and as DFT left it. Their free energies are by ωB97M-V and the learned potential's vibrations, and are unsure by about 10 kJ/mol. ", "forms": [{"form": "[Cd(SO₄)(H₂O)₅]", "spin": "singlet", "shape": "octahedral", "donors": {"sulfuryl O of SO₄": 1, "H₂O": 5}, "free_energy_kJ_per_mol": 0}, {"form": "[Cd(SO₄)(H₂O)₆]", "spin": "singlet", "shape": "capped trigonal prismatic", "donors": {"sulfuryl O of SO₄": 1, "H₂O": 6}, "free_energy_kJ_per_mol": 3}]}, "its_clusters_with_outer_waters": [{"hydrogen_bonds_given_to_the_outer_waters": 8, "hydrogen_bonds_taken_from_them": 8, "ωB97M-V_charge_on_them_e": 0.09, "B3LYP-D4_bonds_to_the_centre_Å": {"sulfuryl O of SO₄": [2.359], "H₂O": [2.29, 2.338, 2.339, 2.345, 2.389]}, "ωB97M-V_chemical_potential_less_that_with_no_outer_waters_kJ_per_mol": -21.5}], "the_first_cluster's_B3LYP-D4_atoms_Å": "Cd 0.000 0.000 0.000; O 0.343 2.319 -0.265; S 0.688 2.975 -1.575; O 0.792 4.420 -1.397; O 1.988 2.399 -2.044; O -0.382 2.625 -2.556; O 1.859 -0.271 -1.477; O -0.024 -2.344 0.042; O -1.766 0.328 1.421; O -1.381 0.107 -1.885; O 1.465 -0.144 1.817; H 2.548 -0.748 -0.977; H 2.172 0.642 -1.675; H -0.708 -2.552 0.728; H -0.348 -2.732 -0.814; H -1.525 0.881 2.214; H -2.506 0.805 0.952; H -0.923 -0.456 -2.551; H -1.209 1.021 -2.202; H 1.940 0.724 1.838; H 2.119 -0.815 1.522; O 4.212 2.776 -0.390; H 3.485 2.656 -1.042; H 4.814 2.033 -0.546; O 1.280 2.805 4.115; H 1.773 2.711 3.266; H 1.757 2.245 4.746; O 0.380 -1.188 -3.647; H 1.039 -0.950 -2.958; H 0.332 -0.386 -4.227; O -2.000 -2.388 1.913; H -1.730 -2.587 2.822; H -2.024 -1.404 1.859; O -0.860 -3.291 -2.358; H -0.465 -2.625 -2.965; H -0.461 -4.137 -2.610; O 0.249 1.231 -4.942; H 1.189 1.508 -5.026; H -0.051 1.734 -4.155; O 2.729 -2.176 0.432; H 3.261 -2.941 0.696; H 1.810 -2.505 0.309; O -3.744 1.550 0.092; H -3.448 2.223 -0.574; H -4.353 2.024 0.678; O 2.341 2.427 1.630; H 1.593 2.519 0.995; H 3.141 2.553 1.070; O -1.222 1.805 3.596; H -0.307 2.135 3.789; H -1.488 1.320 4.392; O -2.929 3.398 -1.759; H -2.035 3.166 -2.098; H -3.502 3.399 -2.541; O 2.850 2.230 -4.663; H 3.559 1.570 -4.666; H 2.605 2.333 -3.715"}, {"species": "[Cd(SO₄)(OH)(H₂O)₃]⁻", "spin": "singlet", "coordination_number": 5, "shape": "distorted trigonal bipyramidal", "opposite_each_other": ["H₂O and sulfuryl O of SO₄"], "bonds_to_the_centre": [{"donor": "sulfuryl O of SO₄", "B3LYP-D4_lengths_Å": [2.329], "ωB97M-V_bond_orders": [0.11]}, {"donor": "OH", "B3LYP-D4_lengths_Å": [2.12], "ωB97M-V_bond_orders": [0.28]}, {"donor": "H₂O", "B3LYP-D4_lengths_Å": [2.325, 2.328, 2.418], "ωB97M-V_bond_orders": [0.11, 0.11, 0.08]}], "ωB97M-V_charges_e": {"Cd": 1.56, "SO₄": -1.73, "H₂O, on average": -0.0, "OH": -0.82}, "most_positive_proton": {"on": "O", "ωB97M-V_charge_e": 0.428, "B3LYP-D4_bond_length_Å": 0.971}, "ωB97M-V_levels_eV": {"highest filled": -9.776, "lowest empty": 0.494}, "ωB97M-V_dipole_D": 23.3, "ωB97M-V_SMD_solvation_energy_kJ_per_mol": -433.6, "CCSD_T1_diagnostic": 0.0143, "B3LYP-D4_zero_point_energy_kJ_per_mol": 266.7, "symmetry_number": 1, "searched": {"relaxations by the learned potential": 220, "constitutions ranked by DFT": 28, "forms that DFT began to relax": 9}, "other_forms": [{"form": "[Cd(SO₄)(OH)(H₂O)₂]⁻", "spin": "singlet", "shape": "tetrahedral", "donors": {"sulfuryl O of SO₄": 1, "H₂O": 2, "OH": 1}, "free_energy_above_it_with_no_outer_waters_kJ_per_mol": {"ωB97M-V": 2.2, "PBE0-D3(BJ)": -1.3, "r²SCAN-D4": 4.8, "LC-ωPBE-D3(BJ)": -1.8}}], "B3LYP-D4_harmonic_wavenumbers_cm⁻¹": "33i 35 44 55 66 68 79 91 111 114 156 204 217 243 265 294 379 383 396 432 438 448 456 546 550 581 588 604 697 909 931 945 994 1032 1120 1571 1590 1591 3158 3189 3753 3801 3803 3806 3830", "B3LYP-D4_atoms_Å": "Cd 0.000 0.000 0.000; O 2.757 -1.113 2.142; S 1.685 -2.144 2.015; O 1.031 -1.979 0.667; O 0.650 -1.913 3.065; O 2.247 -3.496 2.127; O -0.829 2.271 0.041; O -0.654 -0.576 -1.933; O -1.068 -0.153 2.063; O 2.020 0.957 0.638; H -1.070 2.566 -0.853; H -1.198 0.141 -2.289; H 1.884 1.752 1.177; H -1.028 0.682 2.556; H -0.486 -0.794 2.565; H 2.404 0.269 1.252; H -1.658 2.311 0.546", "forms_compared_with_outer_waters": {"about": "Each is from its own search, and as DFT left it. Their free energies are by ωB97M-V and the learned potential's vibrations, and are unsure by about 10 kJ/mol. ", "forms": [{"form": "[Cd(SO₄)(OH)(H₂O)₃]⁻", "spin": "singlet", "shape": "trigonal bipyramidal", "donors": {"sulfuryl O of SO₄": 1, "H₂O": 3, "OH": 1}, "free_energy_kJ_per_mol": 0}, {"form": "[Cd(SO₄)(OH)(H₂O)₄]⁻", "spin": "singlet", "shape": "octahedral", "donors": {"sulfuryl O of SO₄": 1, "H₂O": 4, "OH": 1}, "free_energy_kJ_per_mol": 15}]}, "its_clusters_with_outer_waters": [{"hydrogen_bonds_given_to_the_outer_waters": 4, "hydrogen_bonds_taken_from_them": 7, "ωB97M-V_charge_on_them_e": -0.16, "B3LYP-D4_bonds_to_the_centre_Å": {"sulfuryl O of SO₄": [2.347], "OH": [2.184], "H₂O": [2.282, 2.304, 2.316]}, "ωB97M-V_chemical_potential_less_that_with_no_outer_waters_kJ_per_mol": -26.8}], "the_first_cluster's_B3LYP-D4_atoms_Å": "Cd 0.000 0.000 0.000; O 2.772 -0.184 2.419; S 1.955 -1.428 2.392; O 1.382 -1.598 1.023; O 0.819 -1.313 3.362; O 2.786 -2.600 2.721; O -0.976 1.755 -1.154; O -0.452 -1.535 -1.487; O -1.237 -0.027 1.918; O 1.799 1.390 0.375; H -0.396 1.798 -1.956; H -1.160 -1.188 -2.050; H 1.498 2.203 0.853; H -1.312 0.879 2.327; H -0.659 -0.523 2.538; H 2.313 0.894 1.055; H -1.850 1.395 -1.459; O -1.825 -3.064 0.135; H -2.012 -3.916 -0.285; H -1.248 -2.551 -0.521; O 0.215 0.786 5.059; H 0.036 0.475 5.959; H 0.443 -0.015 4.532; O -3.363 0.644 -1.817; H -3.553 -0.080 -1.166; H -3.338 0.206 -2.681; O -3.899 -1.268 0.063; H -3.202 -1.971 0.106; H -4.723 -1.742 -0.124; O 0.821 1.638 -3.215; H 1.564 2.234 -3.033; H 1.198 0.727 -3.127; O -1.257 2.320 3.223; H -0.532 2.824 2.790; H -0.822 1.886 3.990; O 1.705 -0.953 -2.851; H 0.874 -1.279 -2.375; H 1.783 -1.487 -3.655; O 4.022 -1.027 -1.258; H 4.016 -1.829 -0.692; H 3.192 -1.062 -1.781; O 4.142 -3.326 0.403; H 5.066 -3.504 0.634; H 3.702 -3.113 1.259; O -1.044 -3.440 2.813; H -1.266 -3.275 1.870; H -0.402 -2.740 3.045; O 2.423 2.085 3.964; H 1.687 1.781 4.539; H 2.622 1.277 3.437; O 1.035 3.399 2.056; H 1.276 4.332 1.957; H 1.607 3.037 2.788"}], "run_times": ["a search by a learned potential (OrbMol-v2, with a cheap continuum), with single points by B3LYP-D4 in C-PCM water in PySCF (24 atoms): 379 s on 16 vCPUs (AMD EPYC).", "relaxation of the likeliest forms by B3LYP-D4 in C-PCM water, in PySCF, 2 runs (23 to 24 atoms): 1,241 to 1,439 s each on 8 vCPUs (AMD EPYC).", "a search by a learned potential (OrbMol-v2, with a cheap continuum), with single points and forces by B3LYP-D4 in C-PCM water in PySCF, 3 runs (21 to 24 atoms): 331 to 651 s each on 16 vCPUs (AMD EPYC, Intel Xeon).", "a search by a learned potential (OrbMol-v2, with a cheap continuum), with single points by B3LYP-D4 in C-PCM water in PySCF (3 atoms): 18 s on 8 vCPUs (AMD EPYC).", "relaxation of the likeliest forms by B3LYP-D4 in C-PCM water, in PySCF (3 atoms): 17 s on 4 vCPUs (AMD EPYC).", "vibrations by B3LYP-D4 in C-PCM water, in PySCF (3 atoms): 5 s on 4 vCPUs (AMD EPYC).", "def2-TZVPD single points in PySCF, in four functionals in SMD water, and in ωB97M-V also in C-PCM and a vacuum, 9 runs (3 to 21 atoms): 11 to 761 s each on 4 vCPUs (AMD EPYC, Intel Xeon).", "vibrations by B3LYP-D4 in C-PCM water, in PySCF, 4 runs (14 to 21 atoms): 210 to 581 s each on 16 vCPUs (AMD EPYC).", "a search for forms with more bound waters by a learned potential (OrbMol-v2, with a cheap continuum), with single points by B3LYP-D4 in C-PCM water in PySCF, 2 runs (23 to 24 atoms): 61 to 128 s each on 8 vCPUs (AMD EPYC, Intel Xeon).", "a search of outer waters by a learned potential (OrbMol-v2, with a cheap continuum), 4 runs (53 to 60 atoms): 665 to 1,225 s each on 32 vCPUs (AMD EPYC, Intel Xeon).", "relaxation with outer waters by B3LYP-D4 in C-PCM water, in PySCF, 3 runs (53 to 57 atoms): 844 to 3,554 s each on 16 vCPUs (AMD EPYC, Intel Xeon).", "def2-TZVPD single points in PySCF, in three functionals in SMD water, 4 runs (53 to 60 atoms): 749 to 892 s each on 32 vCPUs (AMD EPYC, Intel Xeon).", "relaxation with outer waters by B3LYP-D4 in C-PCM water, in PySCF (60 atoms): 900 s on 32 vCPUs (Intel Xeon).", "vibrations with outer waters by B3LYP-D4 in C-PCM water, in PySCF, 5 runs (53 to 57 atoms): 1,673 to 3,366 s each on 32 vCPUs (AMD EPYC)."]}